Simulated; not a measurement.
{"title": "Next cycle's ligand exchange, on α-cristobalite SiO₂(101) with 4.9 single silanols per nm²: first ZnMe₂ binds at O–H and loses Me as CH₄; then H₂O replaces the grafted group's Me with OH, releasing CH₄; and in this step SiMe₃(NMe₂) binds at the grafted group's O–H and loses NMe₂ as HNMe₂", "sort": "next cycle's ligand exchange", "process": "Steps of this sort occur in an inhibitor's adsorption for area-selective deposition. These molecules and this surface are one of many combinations that were calculated for comparison, and need not be a working process.", "equation": "Zn–O–H* + SiMe₃(NMe₂) → Zn–O–SiMe₃* + HNMe₂", "notation": "A star marks what is bound to the surface. The atoms before a grafted atom count the surface's hydrogens that its ligands have taken, and it may be bonded to more. Me is methyl and NMe₂ is dimethylamido.", "surface": "α-cristobalite SiO₂(101) with 4.9 single silanols per nm², carrying the product of O–H* + ZnMe₂ → O–ZnMe* + CH₄, and then of O–ZnMe* + H₂O → O–Zn(OH)* + CH₄. Its Zn atom is bonded to one O and one OH of the face's own", "molecules": ["ZnMe₂, dimethylzinc", "H₂O, water", "SiMe₃(NMe₂), (dimethylamino)trimethylsilane (DMATMS)", "HNMe₂, dimethylamine"], "series": [{"series": "on α-cristobalite SiO₂(101) with 4.9 single silanols per nm²: first ZnMe₂ binds at O–H and loses Me as CH₄; then H₂O replaces the grafted group's Me with OH, releasing CH₄; and in this step a precursor of Si binds at the grafted group's O–H and loses NMe₂ as HNMe₂", "what_changes": "the rest of the precursor", "here": "SiMe₃(NMe₂)"}, {"series": "on α-cristobalite SiO₂(101) with 4.9 single silanols per nm², at a grafted M–OH: SiMe₃(NMe₂) binds at O–H and loses NMe₂ as HNMe₂", "what_changes": "the hydroxide or amide that is grafted beneath", "here": "Zn(OH)"}], "method": {"slab": "The slab was cut from the bulk crystal, with two sheets of tetrahedra. Its lowest layers are held at the bulk's places, and their cut bonds are capped with H. Its top was annealed with the learned potential PET-MAD-S 1.6, and r²SCAN+rVV10 then chose among several forms. The cell has r²SCAN+rVV10's own lattice constants. For this record DFT relaxed all but the 40 held atoms of the slab's 114 (ZnSi₃₂H₁₆O₆₅), in a periodic cell of 12.86 by 12.86 Å at 99° (1.63 nm²) that is 27.5 Å high. Any DFT that went into making the slab beforehand, as for its lattice constants, was done in our DFT code, another plane-wave PAW code.", "dft": "Plane-wave PAW DFT in VASP 6.6.1, with a cutoff of 500 eV, the Γ point alone, Gaussian smearing of 0.01 eV and a dipole correction. Each gas is one molecule in a box, at the same cutoff. The PAW datasets are VASP's C_GW_new, H_GW, N_GW_new, O_GW_new, Si and Zn_GW, whose projectors are applied in real space on slabs. Structures were converged on r²SCAN+rVV10's own forces, to 0.03 eV/Å unless a doubt says otherwise, by our optimiser, in which a learned potential only chooses the next point, or for some of this step's minima by a preconditioned L-BFGS on DFT's forces alone. Each energy is then a single point from a fresh start, with its total moment held at a whole number. Where a closed shell on a slab had orbitals that polarise easily, or a narrow gap, a start with opposed moments was tried too, and a triplet if that won, if the gap was narrow or, in r²SCAN+rVV10, if one atom had filled and empty levels close together. A molecule with a small gap was tried at other total moments. Other methods began from r²SCAN+rVV10's moments, and on a slab kept an open shell's total. The lowest state is given, and that search can miss a lower one. The values in HSE06-D3(BJ), rev-vdW-DF2 and RPBE are such single points on r²SCAN+rVV10's structures, and not those methods' own minima or saddles. RPBE has no dispersion term, so can put a state that dispersion binds, as it does a large adsorbed molecule, far too high. Short launches in RPBE start each run, seed its spins, and print the charges of r²SCAN+rVV10's orbitals, which they then hold still. Their energies and forces, of which VASP can warn, aren't used.", "search": "Paths were searched with the potential PET-MAD (PET-MAD-S 1.6, learned from r²SCAN without spin), with D3(BJ) added. From 3 choices of reacting atoms it relaxed 219 poses with the bonds half made, tried to climb from 33 of them to saddles, and drove the bonds from 20 other starts, and found 11 paths, repeats included. The choices were of these sorts: at an OH bonded to one Zn, with that group's own hydrogen; at an OH bonded to one Zn, whose proton is passed on by an OH bonded to one Si and one Zn; at an OH bonded to one Zn, whose proton is passed on by an OH bonded to one Si. A second learned potential made 165 further searches for saddles and relaxed 200 poses of the adsorbed gas. The path that is given began as the second potential's proposal. 3 of the lowest paths were then tried in DFT. The record gives one that runs downhill from the gas if there is one, and otherwise the lowest, preferring those without side reactions. Each saddle has a negative curvature in DFT, and was followed down on both sides. A lower path, or another reaction altogether, may exist. Any barrier between the gas and the path's start wasn't searched for in DFT."}, "known_errors": ["This sort of step missed our check against measurements. Against 4 measured apparent activation energies, of silanes with silica's OH and of water with Al–CH₃, with zero-point terms added, r²SCAN+rVV10 was off by 0.27 eV on average (31% of their mean size), and too low in 2. On the same structures the error was 0.26 eV (30%) in HSE06-D3(BJ), 0.28 eV (33%) in rev-vdW-DF2, 0.48 eV (56%) in RPBE. Of 5 differences over 0.3 eV between those cases, r²SCAN+rVV10 had the right sign in 3, and was off by 0.45 eV (55%) on average. One reference was measured in supercritical CO₂, and one is our slope through two measured rates. No barrier of a metal precursor, or on a nitride, was checked. As a rough test of energies, one molecule's ligand exchanges in r²SCAN+rVV10 released this share of a whole cycle's measured heat, which includes the film's condensation: 72% for Al₂O₃. These checks, and any counts of repeated searches, are from calculations in our DFT code, another code. On our DFT code's structures for 81 cases, VASP's barriers and energies differed from that code's by a mean 0.016 eV in r²SCAN+rVV10 (1.4% of their mean size), by 0.009 eV or less in HSE06-D3(BJ) and RPBE (under 1%), and by 0.031 eV in rev-vdW-DF2 (3%). In the 38 quickest of 64 cases that were repeated whole, r²SCAN+rVV10's values differed by a median 0.013 eV (1%). But three of those searches ended with another path or site, and had values up to fourfold, or 1.5 eV, apart.", "In 97 random steps of this kind, searched with one potential, a second search with twice the tries found a path more than 0.1 eV lower, or one with no barrier, in 16, where barriers averaged 0.9 eV. Three slower ones hadn't ended, and neither search can find a mechanism that wasn't among its routes.", "In our DFT code, a finer k-mesh moved barriers and reaction energies by under 0.01 eV on average (under 1%), and by 0.17 eV at most.", "Energies are electronic ones, extrapolated to no smearing, with no zero-point, thermal or entropy terms and no spin–orbit coupling. They hold for this slab and coverage, and the slab's size wasn't varied for this case."], "doubts": ["Some of these results are doubtful; see the notes after them."], "reacting_bonds": {"site_and_mechanism": "at an OH bonded to one Zn, whose proton is passed on by an OH bonded to one Si", "bonds_to_form": ["H109–N129", "Si115–O113", "H114–O105"], "bonds_to_break": ["O105–H109", "O113–H114"], "bonds_free_to_break_or_stay": ["Si115–N129"]}, "outcome": "Two saddles were found on the path.", "values": [{"quantity": "barrier", "definition": "The energy of saddle 2 less that of the adsorbed complex. It's the path's largest rise from a minimum to a later saddle. The path itself starts 0.85 eV above the latter, and no barrier between those two was calculated.", "eV": null}, {"quantity": "saddle's energy from the gas", "definition": "The energy of saddle 2 less that of the reactants apart. It's negative where the saddle lies below the gas's level.", "eV": null}, {"quantity": "reverse barrier", "definition": "The energy of saddle 2 less that of the path's end. It's the largest such rise on the way back from the path's end.", "eV": null}, {"quantity": "adsorption energy", "definition": "The energy of the adsorbed complex less that of the reactants apart. It's negative where the gas binds, before it reacts. Only places near the reacting sites were searched.", "eV": {"r²SCAN+rVV10": -1.38, "HSE06-D3(BJ)": -1.3, "RPBE": -0.31}}, {"quantity": "reaction energy", "definition": "The energy of the products apart less that of the reactants apart. It's negative where the step releases energy. The surface after was relaxed from this path's end, and may not be in its lowest form.", "eV": {"r²SCAN+rVV10": -0.88, "HSE06-D3(BJ)": -0.91, "rev-vdW-DF2": -0.8, "RPBE": -0.57}, "agreement": "The slab's 3 methods with dispersion agree on the sign, and span 0.11 eV, or 12% of r²SCAN+rVV10's value. RPBE, without dispersion, has the same sign as r²SCAN+rVV10."}, {"quantity": "reaction energy to the lowest product found", "definition": "The same equation's energy, to the lowest product of a separate search over sites and conformers, which a learned potential proposed and DFT relaxed. No path to that product was calculated. This case's series take this value. Its route or site, before it relaxed: at an OH on Zn, with the proton of a neighbour, an OH bonded to one Si, with the protons on and beside the graft free to move. In it O104 is bonded to H108 and Si81; O105 is bonded to Si82 and Zn112; H108 is bonded to O104; O113 is bonded to H114, Si115 and Zn112; H114 is bonded to O113; Si115 is bonded to O113, C124, C120 and C116.", "eV": {"HSE06-D3(BJ)": -1.25, "rev-vdW-DF2": -1.12, "RPBE": -0.8}}, {"quantity": "reaction energy before anything leaves", "definition": "The energy of the path's end less that of the reactants apart.", "eV": {"r²SCAN+rVV10": -1.29, "HSE06-D3(BJ)": -1.31, "rev-vdW-DF2": -1.17, "RPBE": -0.34}, "agreement": "The slab's 3 methods with dispersion agree on the sign, and span 0.14 eV, or 11% of r²SCAN+rVV10's value. RPBE, without dispersion, has the same sign as r²SCAN+rVV10."}, {"quantity": "desorption energy of what leaves", "definition": "The energy of the products apart less that of the path's end. It includes the surface's relaxation afterwards, and no barrier to it was searched for.", "eV": {"r²SCAN+rVV10": 0.41, "HSE06-D3(BJ)": 0.4, "rev-vdW-DF2": 0.38, "RPBE": -0.23}, "agreement": "The slab's 3 methods with dispersion agree on the sign, and span 0.03 eV, or 7% of r²SCAN+rVV10's value. RPBE, without dispersion, has the opposite sign to r²SCAN+rVV10."}], "notes": ["Where two minima follow each other on the path, the saddle between them wasn't located. They can differ in conformation or in bonding.", "In the search for the lowest product the protons around the graft could move. So its bridging O usually keeps an H, with a neighbouring group having lost one instead, and the graft can gain a further bond to the surface. The equation shows neither.", "No rate is given, since the barrier or the vibrations that were calculated don't support one.", "HSE06-D3(BJ)'s exact exchange is on VASP's coarser grid (PRECFOCK = Fast). "], "states": {"about": "All of these are r²SCAN+rVV10's, unless a key names another method. An atom's number is its place in the cell, and a bonded neighbour is any atom within about 1.3 times the sum of the covalent radii, which at a saddle can be a mere contact. Energies count from the surface before the step, with any arriving gas far away. An imaginary wavenumber is from DFT's curvature along a direction that the optimiser's model gave, so its size is roughly a lower limit. Stiff vibrations are the harmonic ones above 1300 cm⁻¹, of the atoms around the reacting bonds alone. A slab's gap and edges are those of the whole thin slab at its k-points, surface states and underside included, so they aren't the material's own. Where a molecule has no bound empty level, its LUMO is a state of its box. The dipole is the whole cell's, and is positive where its positive end is on top. Bader's charges are from VASP's smooth valence density, in basins that critic2 found, and in tests lay up to 0.23 e from those of our DFT code (about 6% of Si's, and 10% of H's). ", "in_order": [{"state": "the surface before the step", "is": "a minimum", "lengths_Å": {"H114–O105": 3.27, "O105–H109": 1.0, "O113–H114": 0.96}, "stiff_vibrations_per_cm": [3003, 3832], "bonded_neighbours_Å": {"O105": "H109 1.00, Si82 1.61", "H109": "O105 1.00", "O113": "H114 0.96, Zn112 1.81", "H114": "O113 0.96"}, "bader_charges_e": {"O105": -1.51, "H109": 0.69, "O113": -1.28, "H114": 0.66}, "gap_eV": {"r²SCAN+rVV10": 5.6, "HSE06-D3(BJ)": 6.74}, "band_edges_from_the_vacuum_eV": {"r²SCAN+rVV10": {"highest_filled": -7.45, "lowest_empty": -1.85}, "HSE06-D3(BJ)": {"highest_filled": -8.38, "lowest_empty": -1.64}}, "dipole_e_Å": -0.08}, {"state": "the arriving gas", "is": "a molecule of SiC₅H₁₅N", "lengths_Å": {"Si115–N129": 1.73}, "bonded_neighbours_Å": {"Si115": "N129 1.73, C116 1.87, C120 1.87, C124 1.88", "N129": "C128 1.45, C130 1.45, Si115 1.73"}, "bader_charges_e": {"Si115": 2.87, "N129": -1.52}, "homo_lumo_gap_eV": {"r²SCAN+rVV10": 4.74, "HSE06-D3(BJ)": 5.12}}, {"state": "the adsorbed complex", "is": "a minimum off the path, the lowest that was found with the gas whole, which may lie at another site", "energy_eV": -1.38, "lengths_Å": {"Si115–N129": 1.81, "N129–Zn112": 2.08, "Si115–Zn112": 3.08}, "stiff_vibrations_per_cm": [2577, 3815], "bonded_neighbours_Å": {"Zn112": "O98 1.86, O113 1.88, O104 2.21, N129 2.08", "Si115": "N129 1.81, C124 1.86, C120 1.86, C116 1.87", "N129": "C128 1.48, C130 1.49, Si115 1.81, Zn112 2.08"}, "bader_charges_e": {"Zn112": 1.29, "Si115": 2.82, "N129": -1.45, "sum over the atoms from the gas": 0.16}, "gap_eV": {"r²SCAN+rVV10": 5.09, "HSE06-D3(BJ)": 6.08}, "dipole_e_Å": 0.67, "other_bonds_since_the_reactants": "Zn112–N129 formed"}, {"state": "the path's start", "is": "a minimum", "energy_eV": -0.53, "lengths_Å": {"H109–N129": 3.08, "Si115–O113": 3.96, "H114–O105": 3.38, "O105–H109": 0.99, "O113–H114": 0.96, "Si115–N129": 1.73}}, {"state": "saddle 1", "is": "a saddle", "energy_eV": -0.53, "lengths_Å": {"H109–N129": 2.74, "Si115–O113": 3.89, "H114–O105": 3.47, "O105–H109": 0.98, "O113–H114": 0.96, "Si115–N129": 1.74}, "angles_deg": {"O105–H109–N129": 108, "Si115–N129–H109": 99, "H114–O113–Si115": 88, "N129–Si115–O113": 77, "H109–O105–H114": 27, "O113–H114–O105": 25}, "stiff_vibrations_per_cm": [3416, 3831], "bonded_neighbours_Å": {"O105": "H109 0.98, Si82 1.62", "H109": "O105 0.98", "O113": "H114 0.96, Zn112 1.80", "H114": "O113 0.96", "Si115": "N129 1.74, C124 1.86, C116 1.87, C120 1.88", "N129": "C128 1.45, C130 1.45, Si115 1.74"}, "bader_charges_e": {"O105": -1.5, "H109": 0.69, "O113": -1.26, "H114": 0.64, "Si115": 2.86, "N129": -1.52}, "gap_eV": {"r²SCAN+rVV10": 3.39, "HSE06-D3(BJ)": 4.25}, "dipole_e_Å": 0.0}, {"state": "intermediate 1", "is": "a minimum", "energy_eV": -1.17, "lengths_Å": {"H109–N129": 1.05, "Si115–O113": 3.3, "H114–O105": 3.72, "O105–H109": 1.76, "O113–H114": 0.96, "Si115–N129": 1.87}, "other_bonds_since_the_reactants": "O105–Zn112 formed, and O104–Zn112 parted"}, {"state": "intermediate 2", "is": "a minimum", "lengths_Å": {"H109–N129": 1.06, "Si115–O113": 3.52, "H114–O105": 3.81, "O105–H109": 1.68, "O113–H114": 0.96, "Si115–N129": 1.89}, "other_bonds_since_the_reactants": "O105–Zn112 formed, and O104–Zn112 parted"}, {"state": "saddle 2", "is": "a saddle", "lengths_Å": {"H109–N129": 1.04, "Si115–O113": 1.91, "H114–O105": 1.46, "O105–H109": 1.82, "O113–H114": 1.03, "Si115–N129": 2.01}, "angles_deg": {"O105–H109–N129": 163, "Si115–N129–H109": 107, "H114–O113–Si115": 120, "N129–Si115–O113": 79, "H109–O105–H114": 60, "O113–H114–O105": 178}, "stiff_vibrations_per_cm": [1356, 1459, 1606, 2443, 3138], "bonded_neighbours_Å": {"O105": "Si82 1.58", "H109": "N129 1.04", "O113": "H114 1.03, Zn112 1.83, Si115 1.91", "H114": "O113 1.03", "Si115": "C116 1.87, C124 1.90, C120 1.93, O113 1.91, N129 2.01", "N129": "H109 1.04, C128 1.48, C130 1.48, Si115 2.01"}, "bader_charges_e": {"O105": -1.53, "H109": 0.53, "O113": -1.39, "H114": 0.67, "Si115": 2.86, "N129": -1.34}, "gap_eV": {"r²SCAN+rVV10": 4.41, "HSE06-D3(BJ)": 5.25}, "dipole_e_Å": 0.28}, {"state": "the path's end", "is": "a minimum", "energy_eV": -1.29, "lengths_Å": {"H109–N129": 1.01, "Si115–O113": 1.65, "H114–O105": 1.0, "O105–H109": 3.59, "O113–H114": 1.62, "Si115–N129": 4.12}, "stiff_vibrations_per_cm": [1466, 2983, 3503], "bonded_neighbours_Å": {"O105": "H114 1.00, Si82 1.61", "H109": "N129 1.01", "O113": "Si115 1.65, Zn112 1.79", "H114": "O105 1.00", "Si115": "O113 1.65, C120 1.86, C116 1.87, C124 1.87", "N129": "H109 1.01, C130 1.45, C128 1.45"}, "bader_charges_e": {"O105": -1.51, "H109": 0.4, "O113": -1.44, "H114": 0.68, "Si115": 2.89, "N129": -1.15}, "gap_eV": {"r²SCAN+rVV10": 3.52, "HSE06-D3(BJ)": 4.5}, "dipole_e_Å": -0.08}, {"state": "the surface after the step", "is": "a minimum", "lengths_Å": {"Si115–O113": 1.65, "H114–O105": 1.0, "O113–H114": 1.62}, "stiff_vibrations_per_cm": [2996], "bonded_neighbours_Å": {"O105": "H114 1.00, Si82 1.61", "O113": "Si115 1.65, Zn112 1.79", "H114": "O105 1.00", "Si115": "O113 1.65, C120 1.86, C116 1.86, C124 1.87"}, "bader_charges_e": {"O105": -1.51, "O113": -1.44, "H114": 0.68, "Si115": 2.89}, "gap_eV": {"r²SCAN+rVV10": 5.07, "HSE06-D3(BJ)": 5.99}, "band_edges_from_the_vacuum_eV": {"r²SCAN+rVV10": {"highest_filled": -6.79, "lowest_empty": -1.73}, "HSE06-D3(BJ)": {"highest_filled": -7.48, "lowest_empty": -1.49}}, "dipole_e_Å": 0.01}, {"state": "the leaving gas", "is": "a molecule of C₂H₇N", "lengths_Å": {"H109–N129": 1.01}, "stiff_vibrations_per_cm": [1473, 3490], "bonded_neighbours_Å": {"H109": "N129 1.01", "N129": "H109 1.01, C130 1.45, C128 1.45"}, "bader_charges_e": {"H109": 0.39}, "homo_lumo_gap_eV": {"r²SCAN+rVV10": 5.13, "HSE06-D3(BJ)": 5.61}}]}, "structures": {"about": "Positions in Å of the reacting groups and the atoms that hold them, with the vacuum along +z. The slab is periodic in its plane, so two bonded atoms may be printed a cell apart. The minima and saddles are r²SCAN+rVV10's.", "the path's start": "Si82 3.36 2.79 12.78; O105 3.12 2.05 14.19; H109 3.84 2.01 14.87; Zn112 4.58 -0.33 14.65; O113 4.96 1.06 15.74; H114 5.90 1.20 15.91; Si115 4.58 4.77 17.08; C116 6.01 4.65 15.88; H117 6.01 5.47 15.16; H118 6.97 4.69 16.41; H119 5.97 3.72 15.31; C120 4.74 6.41 17.98; H121 5.70 6.50 18.49; H122 3.95 6.53 18.73; H123 4.66 7.25 17.28; C124 4.62 3.37 18.31; H125 3.86 3.47 19.08; H126 5.59 3.35 18.81; H127 4.49 2.40 17.81; C128 1.91 3.98 16.60; N129 3.09 4.69 16.19; C130 2.80 5.72 15.22; H131 2.15 3.19 17.32; H132 1.44 3.49 15.73; H133 1.15 4.64 17.06; H134 3.70 6.28 14.96; H135 2.05 6.44 15.58; H136 2.41 5.28 14.29", "saddle 1": "Si82 3.36 2.77 12.76; O105 3.14 2.00 14.16; H109 3.78 2.13 14.89; Zn112 4.54 -0.27 14.67; O113 4.98 1.06 15.79; H114 5.91 1.08 16.04; Si115 4.66 4.74 17.02; C116 6.08 4.64 15.82; H117 5.99 5.38 15.02; H118 7.04 4.82 16.32; H119 6.13 3.65 15.35; C120 4.70 6.44 17.81; H121 5.64 6.62 18.34; H122 3.88 6.57 18.53; H123 4.60 7.23 17.06; C124 4.80 3.42 18.33; H125 4.06 3.54 19.12; H126 5.79 3.48 18.81; H127 4.70 2.42 17.90; C128 2.03 3.82 16.70; N129 3.18 4.50 16.15; C130 2.79 5.53 15.21; H131 2.33 3.01 17.37; H132 1.44 3.36 15.89; H133 1.35 4.49 17.25; H134 3.66 6.05 14.81; H135 2.13 6.30 15.67; H136 2.24 5.11 14.36", "saddle 2": "Si82 3.28 2.83 12.83; O105 2.93 2.21 14.24; H109 3.90 3.14 15.47; Zn112 4.74 -0.47 14.64; O113 4.63 1.05 15.65; H114 3.91 1.52 15.08; Si115 5.84 2.09 16.70; C116 7.08 2.32 15.31; H117 6.59 2.46 14.34; H118 7.75 3.17 15.48; H119 7.70 1.42 15.24; C120 6.55 3.24 18.07; H121 7.52 2.81 18.34; H122 5.96 3.26 19.00; H123 6.74 4.28 17.78; C124 5.98 0.51 17.75; H125 5.07 0.37 18.34; H126 6.81 0.57 18.46; H127 6.11 -0.40 17.15; C128 3.30 3.33 17.38; N129 4.37 3.42 16.35; C130 4.79 4.82 16.14; H131 2.93 2.30 17.41; H132 2.48 4.00 17.13; H133 3.72 3.60 18.35; H134 5.67 4.85 15.50; H135 5.02 5.29 17.10; H136 3.97 5.37 15.66", "the path's end": "Si82 3.34 2.80 12.81; O105 3.00 2.16 14.24; H109 4.80 5.22 14.78; Zn112 4.66 -0.43 14.67; O113 4.88 1.05 15.65; H114 3.73 1.89 14.88; Si115 6.03 1.68 16.65; C116 7.17 2.77 15.65; H117 6.59 3.54 15.13; H118 7.91 3.27 16.27; H119 7.71 2.19 14.89; C120 5.15 2.68 17.95; H121 5.85 3.19 18.62; H122 4.50 2.05 18.57; H123 4.53 3.43 17.46; C124 7.01 0.29 17.43; H125 6.37 -0.38 18.02; H126 7.78 0.68 18.11; H127 7.53 -0.31 16.67; C128 2.98 5.81 15.45; N129 4.31 5.29 15.67; C130 5.09 6.09 16.60; H131 2.48 5.25 14.66; H132 2.96 6.88 15.17; H133 2.39 5.70 16.37; H134 6.11 5.69 16.66; H135 4.64 6.01 17.60; H136 5.14 7.16 16.33"}, "notes_on_the_results": {"doubts": ["The path's start lies 0.85 eV above the adsorbed complex. No path up to it was converged, so a higher saddle may lie there. Or a much easier way may start from that complex.", "Another proposed path, which might be lower, came to nothing in DFT. The path has a hump, at which no saddle was found.", "At saddle 2 none of the step's own bonds is clearly forming or breaking: each is either well beyond a bond's length or little changed by the unstable mode, in which H126 moves most. So it's either a very loose saddle or that of another motion on the way, such as a group's turning. Values that rest on it are this path's, and a better path may lie lower.", "In the adsorbed complex, from which the barrier counts, the gas is bonded to Zn112 and not to the reacting site. It binds there by 1.38 eV in r²SCAN+rVV10, so much of that value may be its release, and not the reaction's own barrier.", "The prepared hydroxide is metastable. "]}, "run_times": ["search for the lowest product with the learned potential PET-MAD and D3(BJ), 3 runs (119 to 136 atoms): 494 to 933 s each on 16 vCPUs (AMD EPYC, AMD EPYC 9755).", "first guesses at the step's saddles with the learned potential PET-MAD and D3(BJ), 3 runs (119 to 136 atoms): 381 to 566 s each on 16 vCPUs (AMD EPYC).", "relaxations with a learned potential, and not DFT, 4 runs (114 to 136 atoms): 30 to 61 s each on one shared H100.", "checks of the proposed structures with the learned potential PET-MAD and D3(BJ), 4 runs (119 to 136 atoms): 44 to 261 s each on 8 vCPUs (AMD EPYC, AMD EPYC 9755).", "search for the step's paths with the learned potential PET-MAD and D3(BJ) (136 atoms): 8,573 s on 16 vCPUs (AMD EPYC).", "searches for saddles and their ends with a learned potential, and not DFT, 3 runs (136 atoms): 60 to 731 s each on one shared H100.", "relaxations with the learned potential PET-MAD and D3(BJ), 2 runs (126 atoms): 87 to 155 s each on 16 vCPUs (AMD EPYC 9755).", "single points of a molecule or a capped cluster in HSE06-D3(BJ), ωB97M-V, r²SCAN+rVV10, in a triple-zeta basis, in PySCF, 3 runs (10 to 22 atoms): 35 to 133 s each on 8 vCPUs (AMD EPYC, Intel Xeon)."]}